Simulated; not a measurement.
{"formula": "TiCoB", "space_group": "P-62m", "property": "phonon-limited electrical resistivity", "method": {"name": "An attempt at harmonic phonons and their coupling to the electrons by linear response in r²SCAN, without spin–orbit coupling", "program": "dft", "known_error": "In our tests, several metals that have been made had an imaginary phonon in PBEsol, and of the 48 that didn't, three had one in r²SCAN."}, "notes": ["The remaining notes are on the crystal's structure and ground state.", "r²SCAN puts the magnetic metals Cr, Fe and Co too low in energy beside many of their compounds, so one that has been made can seem unstable, most of all where that element is among its competing phases."], "values": {"resistivity_300K_microohm_cm": null}, "structure": {"cell": {"a": 5.777, "c": 3.148}, "sites": [["Ti", "3f", 0.4162, 0, 0], ["Co", "3g", 0.7588, 0, 0.5], ["B", "1a", 0, 0, 0], ["B", "2d", "1/3", "2/3", 0.5]], "relaxed_in": "r²SCAN", "starting_structure": "a calculated one from the Open Quantum Materials Database"}, "ground_state": {"method": "r²SCAN", "program": "dft", "energy_above_hull_meV_per_atom": 17, "magnetic_order": "none"}, "notes_on_the_results": {"notes": ["No value is given. In r²SCAN it has an imaginary harmonic phonon, of 12.1i meV at q = (0.5, 0, 0.5) in the reciprocal axes of the cell that is given. The crystal may distort, or be held by its atoms' own motion, or the functional may be wrong. In that phonon, Co has 54% of the atoms' mean square displacement and B 37%. That displacement is 55% along c and 45% in the plane of a and b. Of the mean square motion between Co and its nearest neighbours (B), nearly all is across the bonds."]}, "run_times": {"this_property": ["r²SCAN single point, 2 runs (9 atoms): 6 s (112 k-points) and 40 s (1,296 k-points) on 4 vCPUs (Intel Xeon).", "r²SCAN relaxation (9 atoms, 588 k-points, 3 steps): 24 s on 4 vCPUs (Intel Xeon).", "r²SCAN DFPT electron–phonon coupling with its ground state, Boltzmann resistivity and Eliashberg equations, stopped early after an imaginary phonon (9 atoms, 432 k-points, 16-point q-mesh): 2.8 min on 60 vCPUs (Intel Xeon).", "Together these used 2.9 vCPU-hours."]}}